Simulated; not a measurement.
{"formula": "Ce2N2Se", "space_group": "P-3m1", "property": "orbital make-up of the electronic states", "method": {"name": "r²SCAN, with Löwdin's projections of the states", "program": "our DFT code", "known_error": "In our tests on 61 crystals, our DFT code and VASP agreed within 0.05 eV on a centre and 1 point on a share nine times in ten, but another choice of orbitals often changes a share by 10 to 60% of itself, and typically moves a centre by 0.1 eV, or by 0.3 for an early metal's d and 0.7 for a metal's p."}, "notes": ["Our DFT code projects the states on free atoms' orbitals, made orthogonal by Löwdin's method, and our own script averages over energy, so counts and shares are approximate.", "A shell's centre is the mean energy of the middle 80% of its filled states, over all its element's atoms, and its marks are the means around their 10% and 90% points. Its count includes its share of the bonds, so a formally empty shell has one too.", "What a shell has below the lowest energy that is counted, as in the 2s bands of N, O and F, is left out, so its count can be short.", "Energies are from the valence-band top, and states are counted down to −12 eV. A shell may have gaps between its marks, so its centre is a mean and needn't be a level. Weight in a distant band can pull a mark far out, and the centre too.", "The shares of the highest filled and the lowest empty state are means over any states that are degenerate with them. Those within 0.3 eV can differ, since a flatter band nearby can outweigh that state.", "The rest of the states lies in shells that aren't named, such as most elements' outer s, or in no orbital, as between the atoms. Most metals' empty p shells aren't projected on, so their neighbours' counts and shares take in part of that weight.", "The d shell of Ce is wide enough to take in part of the neighbours' states, so its weight in the filled states can be too high.", "These states are calculated without spin–orbit coupling, which would split Ce 4f and Se 4p.", "The remaining notes are on the crystal's structure and ground state.", "The gap in r²SCAN is typically 20 to 30% too narrow, by our tests."], "structure": {"cell": {"a": 3.929, "c": 6.984}, "sites": [["Ce", "2d", "1/3", "2/3", 0.2972], ["N", "2d", "1/3", "2/3", 0.6239], ["Se", "1a", 0, 0, 0]], "relaxed_in": "r²SCAN", "starting_structure": "a calculated one from the Materials Project"}, "values": {"filled_shells": {"Ce 5d": {"electrons_per_atom": 1.9, "centre_eV": -2.64, "lower_mark_eV": -8.9, "upper_mark_eV": -1.1}, "Ce 4f": {"electrons_per_atom": 0.9, "centre_eV": -0.99, "lower_mark_eV": -2.2, "upper_mark_eV": -0.3}, "N 2p": {"electrons_per_atom": 3.7, "centre_eV": -1.65, "lower_mark_eV": -2.8, "upper_mark_eV": -0.5}, "Se 4p": {"electrons_per_atom": 4.5, "centre_eV": -1.73, "lower_mark_eV": -3.1, "upper_mark_eV": -0.5}}, "shares_within_0.3_eV_of_the_valence_band_top_percent": {"N 2p": 48, "Ce 4f": 30, "Se 4p": 16, "Ce 5d": 3, "the rest": 3}, "shares_within_0.3_eV_of_the_conduction_band_bottom_percent": {"Ce 4f": 95, "Ce 5d": 4, "the rest": 1}, "shares_of_the_highest_filled_state_percent": {"N 2p": 62, "Ce 4f": 32, "Ce 5d": 1, "Se 4p": 1, "the rest": 4}, "shares_of_the_lowest_empty_state_percent": {"Ce 4f": 85, "Ce 5d": 8, "the rest": 6}}, "ground_state": {"method": "r²SCAN", "program": "our DFT code", "energy_above_hull_meV_per_atom": 0, "magnetic_order": "none"}, "run_times": {"this_property": ["Our DFT code, r²SCAN single point with density of states (5 atoms, 256 k-points, 2,048-point k-mesh for the density of states): 18 s on 4 vCPUs (AMD EPYC)."]}}